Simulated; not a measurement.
{"material": "amorphous Si₇₉Al₂₁ oxynitride with 27% N", "nominal_atomic_percent": {"Al": 7.87, "N": 16.89, "O": 45.66, "Si": 29.59}, "how_its_cells_were_made": "The learned potential PET-MAD-S 1.6 cooled 6 melts of about 100 atoms (starting temperature 4100 to 4400 K) at 90 to 96 K/ps, with its pressure corrected to DFT's, to 45% of their starting temperature, and then to 300 K in a few ps. VASP, in r²SCAN+rVV10 without spin, then relaxed each glass's atoms and volume at 0 K. Springs kept the hot anions from pairing. So fast a quench leaves more disorder than a real glass has, and the composition may really crystallise or unmix.", "cells": 6, "density": {"method": "The volume that VASP's r²SCAN+rVV10 gave after the learned potential's quench.", "known_error": "It was 4% from the measured density (root mean square) in 45 oxide glasses and dense films.", "g_per_cm3": 2.56}, "thermal_conductivity": {"method": "Calculated by the harmonic theory of Allen and Feldman, in r²SCAN+rVV10 without spin, by our plane-wave PAW DFT code. That relaxed each cell's atoms again at its volume, to 0.003 eV/Å, and found its force constants by perturbation theory, at 500 eV and Γ. They were interpolated to 4×4×4 wavevectors, with the long-ranged forces of the Born charges. A mode's diffusivity sums its couplings to the others by the heat flux, and we gave that sum's delta function a Gaussian's standard deviation of 1.5 to 1.7 meV, which is four spacings of the lower half of the modes. The modes have Bose–Einstein statistics, and the structure is frozen at every temperature. Anharmonicity, the long free paths of sound waves, any electrons' heat and a film's interfaces are left out.", "known_error": "It usually reads low, and it failed its check on films. For about 55 bulk oxide glasses at room temperature, it gave a median 0.8 of the measured value, and 0.65 to 1.1 for eight in ten. About a quarter of those were measured as diffusivities, which we multiplied by our own heat capacities. For 19 oxide and nitride films the median was 0.8 too, but that range was 0.5 to 1.6, and it predicted the changes between one laboratory's films no better than assuming none. In–Zn and In–Ga–Zn oxides read 0.45 to 0.75, and no oxide of Hf or Zr could be checked. Other temperatures are nearly unchecked, and the cold values can be much lower still, as Si₃N₄'s was at 100 K.", "numerical_tests": "In tests on three to fourteen oxide cells each, other k-points, a higher cutoff or HSE06 moved the value at 300 K by under 2%. Twice the atoms moved Al₂O₃'s by 2%, and SiO₂'s by −1 ± 8%. VASP's force constants, with our own sum, agreed within 3% in two cells.", "at_300_k_w_per_m_k": 1.01, "its_standard_error_over_the_cells": 0.03, "by_cell_at_300_k_w_per_m_k": {"1": 1.01, "2": 1.03, "3": 1.15, "4": 0.989, "5": 0.939, "6": 0.966}, "thermal_diffusivity_at_300_k_mm2_per_s": 0.544, "by_temperature_w_per_m_k": {"100 K": 0.439, "150 K": 0.652, "200 K": 0.809, "250 K": 0.925, "300 K": 1.01, "400 K": 1.13, "500 K": 1.21, "600 K": 1.26}}, "minimum_thermal_conductivity": {"method": "Cahill and Pohl's formula, for comparison, with the speeds of sound from Voigt's averages of VASP's r²SCAN+rVV10 elastic constants. For those a learned potential proposed how the ions follow a strain.", "known_error": "For about 75 oxides and nitrides, the value at 300 K was a median 1.0 times the measured one, and 0.7 to 1.6 for eight in ten. Such cells' Young's moduli average about a fifth under the measured ones, so the speeds are probably a tenth low.", "longitudinal_and_transverse_speeds_km_per_s": [7.34, 4.22], "at_300_k_w_per_m_k": 1.3, "at_high_temperature_w_per_m_k": 1.6}, "thermodynamics": {"method": "Our harmonic sums over the same r²SCAN+rVV10 modes of our DFT code, at constant volume.", "known_error": "They weren't checked against measurements. They leave out anharmonicity, expansion, the glass transition and the configurational entropy.", "heat_capacity_j_per_g_k": {"100 K": 0.227, "150 K": 0.382, "200 K": 0.517, "250 K": 0.632, "300 K": 0.729, "400 K": 0.875, "500 K": 0.973, "600 K": 1.04}, "vibrational_entropy_at_300_k_j_per_k_and_mole_of_atoms": 12.7, "zero_point_energy_mev_per_atom": 104.0}, "vibrations": {"method": "Our sums over the same harmonic r²SCAN+rVV10 modes and Allen–Feldman diffusivities of our DFT code, with the cells pooled. A participation ratio is 1 where all atoms share a mode's energy equally.", "known_error": "They weren't checked against measurements. In four cells of various glasses, VASP's wavenumbers agreed within about 5 cm⁻¹ (root mean square). So small a cell describes the lowest band poorly, and overstates a localised mode's participation ratio.", "columns": ["per cent of the modes", "their mean diffusivity in mm²/s", "per cent of the conductivity at 300 K", "their mean participation ratio at Γ", "per cent of the infrared intensity at Γ, by the Born charges of every cell"], "by_wavenumber_per_cm": {"0 to 100": [3.4, 1.127, 11.8, 0.38, 0.1], "100 to 200": [10.5, 0.785, 24.7, 0.47, 0.6], "200 to 300": [12.8, 0.632, 22.5, 0.46, 1.8], "300 to 400": [13.0, 0.518, 16.8, 0.49, 4.2], "400 to 500": [11.5, 0.414, 10.4, 0.45, 8.4], "500 to 600": [7.1, 0.365, 4.7, 0.4, 4.4], "600 to 700": [7.1, 0.329, 3.5, 0.34, 5.3], "700 to 800": [7.9, 0.253, 2.4, 0.31, 8.6], "800 to 900": [6.9, 0.182, 1.2, 0.23, 15.5], "900 to 1000": [5.7, 0.155, 0.6, 0.14, 17.5], "1000 to 1100": [7.3, 0.225, 0.9, 0.18, 22.4], "1100 to 1200": [5.6, 0.268, 0.6, 0.17, 8.7], "1200 to 1300": [1.1, 0.155, 0.1, 0.06, 1.9], "1300 to 1400": [0.1, 0.048, 0.0, 0.02, 0.3], "1400 to 1500": [0.1, 0.022, 0.0, 0.01, 0.2]}}, "dielectric_response": {"method": "Perturbation theory in r²SCAN+rVV10 by our DFT code, on a shifted 2×2×2 mesh, with the ions' part from the harmonic modes at Γ. One soft mode can dominate that part in a cell, so these are medians over every cell.", "known_error": "These weren't themselves checked against measurements. In 356 oxide cells both constants were a median 2% above those of a method in VASP, whose static constant erred by about 25% against measured oxides. That one was 1.6 to 1.8 times too high for five of nine films with much La or Zr, and only 0.4 to 0.6 of the four highest measured constants, those of Nb₂O₅, SrTa₂O₆, LaLuO₃ and a bismuth borate.", "electronic_dielectric_constant": 2.67, "static_dielectric_constant": 5.5, "mean_born_charges_e": {"Al": 2.69, "N": -2.09, "O": -1.75, "Si": 3.17}}, "run_times": ["r²SCAN+rVV10 relaxation, perturbation theory with a field and Allen–Feldman sums in our DFT code, 6 runs (96 to 104 atoms): 342 to 466 s each on 16 vCPUs (AMD EPYC)."]}